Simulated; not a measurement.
{"formula": "BaSrPd", "space_group": "P3m1", "property": "orbital make-up of the electronic states", "method": {"name": "r²SCAN+rVV10, with Löwdin's projections of the states", "program": "our DFT code", "known_error": "In our tests on 61 crystals, our DFT code and VASP agreed within 0.05 eV on a centre and 1 point on a share nine times in ten, but another choice of orbitals often changes a share by 10 to 60% of itself, and typically moves a centre by 0.1 eV, or by 0.3 for an early metal's d and 0.7 for a metal's p."}, "notes": ["Our DFT code projects the states on free atoms' orbitals, made orthogonal by Löwdin's method, and our own script averages over energy, so counts and shares are approximate.", "A shell's centre is the mean energy of the middle 80% of its filled states, over all its element's atoms, and its marks are the means around their 10% and 90% points. Its count includes its share of the bonds, so a formally empty shell has one too.", "Energies are from the Fermi level, and states are counted down to −12 eV, or −17 for Ba 5p. A shell may have gaps between its marks, so its centre is a mean and needn't be a level. Weight in a distant band can pull a mark far out, and the centre too.", "Densities of states are of both spins, and are converged to about 5%, except beside narrow peaks and in dips. Those at the Fermi level are averaged over about 0.1 eV, so beside a steep edge they take in its tail.", "The rest of the states lies in shells that aren't named, such as most elements' outer s, or in no orbital, as between the atoms. Most metals' empty p shells aren't projected on, so their neighbours' counts and shares take in part of that weight.", "The empty d shells of Ba and Sr are projected on for the shares, and not for the counts.", "The d shells of Ba and Sr are wide enough to take in part of the neighbours' states, so their weight at the Fermi level can be too high.", "These states are calculated without spin–orbit coupling, which would split Ba 5p."], "values": {"filled_shells": {"Ba 5p": {"electrons_per_atom": 6.0, "centre_eV": -14.19, "lower_mark_eV": -14.4, "upper_mark_eV": -14.1}, "Pd 4d": {"electrons_per_atom": 9.7, "centre_eV": -2.96, "lower_mark_eV": -3.2, "upper_mark_eV": -2.8}}, "states_at_the_fermi_level_per_eV_per_atom": 0.39, "mean_states_per_eV_per_atom_in_ranges_from_the_fermi_level": {"−1.5 to 0 eV": 0.42, "−0.3 to 0 eV": 0.3, "0 to 0.3 eV": 0.54, "0 to 1.5 eV": 1.06}, "shares_at_the_fermi_level_percent": {"Ba 5d": 34, "Sr 4d": 27, "Pd 4d": 3, "the rest": 36}, "states_at_the_fermi_level_per_eV_per_atom_of_its_element": {"Ba 5d": 0.4, "Sr 4d": 0.31, "Pd 4d": 0.029}}, "structure": {"cell": {"a": 4.452, "c": 7.33}, "sites": [["Ba", "1a", 0, 0, 0], ["Sr", "1b", "1/3", "2/3", 0.463], ["Pd", "1c", "2/3", "1/3", 0.2378]], "relaxed_in": "r²SCAN+rVV10", "starting_structure": "a calculated one from the Alexandria database"}, "ground_state": {"method": "r²SCAN+rVV10", "program": "our DFT code", "energy_above_hull_meV_per_atom": 39, "magnetic_order": "none"}, "notes_on_the_results": {"notes": ["Within 1.5 eV of the Fermi level the density of states, per eV and atom and averaged over about 0.1 eV, is highest (1.67) at +1.25 eV. Within 1.5 eV of the Fermi level it is lowest (0.15) at −1.35 eV."]}, "run_times": {"this_property": ["Our DFT code, r²SCAN+rVV10 single point with density of states, 2 runs (3 atoms, 405 k-points, 2,601-point k-mesh for the density of states): 35 to 41 s each on 4 vCPUs (AMD EPYC).", "Of these, the runs added for the analysis of the shells (methods run: r²SCAN+rVV10) used 2.7 vCPU-minutes.", "Of these, the runs added for the analysis of the Fermi level (methods run: r²SCAN+rVV10) used 2.3 vCPU-minutes.", "A calculation may also rest on runs that weren't added for it."]}}